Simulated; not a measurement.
{"formula": "KOsF8", "space_group": "P4/nmm", "property": "electric field gradients and quadrupole couplings", "method": {"name": "r²SCAN", "program": "dft", "known_error": "These runs use the DFT code's usual PAW data, as the ground state did."}, "notes": ["The gradients are for atoms at rest. Vzz is the tensor's principal value of largest size. A coupling is the size of eQVzz/h, for the isotope's tabulated quadrupole moment Q (Stone, IAEA, INDC(NDS)-0833, 2021). A site's number counts its element's sites in the structure's order.", "Spin–orbit coupling is left out, which can move the gradients at and beside Os. In our tests it moved some heavy elements' by next to nothing, and Bi's in Bi₂Se₃ by over half.", "We haven't compared a gradient at Os with measurement, so the known error doesn't cover it.", "The gradients are those of the magnetic state, whose order, uneven filling of the orbitals or slight distortion can give a site a gradient or an asymmetry that the structure's symmetry forbids. Where it makes a site's atoms differ, the largest is given. An NQR line leaves out the hyperfine field of that order, which would split it.", "The gradient at Os depends on how its open d shell is filled, which spin–orbit coupling, left out here, can change. In our tests on four salts of Fe with nearly degenerate d orbitals, the splittings were mostly 1.6 to 3 times too large.", "The remaining notes are on the crystal's structure and ground state.", "The magnetic orders were compared without spin–orbit coupling, which is strong on Os, and can change which is lowest.", "r²SCAN can choose the wrong magnetic order, or give one to a crystal that really has none."], "caution": "The crystal's structure or ground state is in some doubt; see the notes after the results.", "values": {"sites": {"K": {"Vzz_1e21_V_per_m2": 1.21, "asymmetry": 0.0, "isotope": "39K", "quadrupole_coupling_size_MHz": 1.76, "highest_NQR_line_MHz": 0.88}, "Os": {"Vzz_1e21_V_per_m2": -19.4, "asymmetry": 0.0, "Vzz_axis": "along c", "isotope": "189Os", "quadrupole_coupling_size_MHz": 403, "highest_NQR_line_MHz": 201}, "F1": {"Vzz_1e21_V_per_m2": 23.9, "asymmetry": 0.14}, "F2": {"Vzz_1e21_V_per_m2": 23.6, "asymmetry": 0.02}}}, "structure": {"origin_choice": 2, "cell": {"a": 7.34, "c": 4.931}, "sites": [["K", "2a", 0.75, 0.25, 0], ["Os", "2c", 0.25, 0.25, 0.3884], ["F", "8i", 0.25, 0.0303, 0.5896], ["F", "8j", 0.0955, 0.0955, 0.1787]], "relaxed_in": "r²SCAN", "starting_structure": "a guess, made by putting other elements into another crystal's structure, and relaxing or resizing it with learned potentials"}, "ground_state": {"method": "r²SCAN", "program": "dft", "energy_above_hull_meV_per_atom": 0, "magnetic_order": "antiferromagnetic"}, "notes_on_the_results": {"notes": ["By Löwdin's projections in the DFT code, Os's d orbitals hold 5.00 electrons, and dxy + dx²−y² − (dxz + dyz)/2 − dz² is −0.40, with z along the axis of Vzz. These counts move charge from anions to cations, so they compare only between sites with like neighbours, and to about 0.03 electron. A positive imbalance makes Vzz more positive, but uneven p orbitals, which aren't counted, often outweigh it.", "The remaining notes are on the crystal's structure and ground state.", "Without a U, the gap in r²SCAN of a compound with moments on an open d shell can be several times too narrow."]}, "run_times": {"this_property": ["r²SCAN single point with electric field gradients (40 atoms, 72 k-points, spin-polarised): 3.0 min on 4 vCPUs (Intel Xeon).", "r²SCAN single point (40 atoms, 72 k-points, spin-polarised): 40 s on 16 vCPUs (Intel Xeon).", "Together these used 23 vCPU-minutes."]}}